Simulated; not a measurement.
{"material": "monolayer HfS₂ on ZrC(100)", "family": "contacts to monolayer semiconductors", "design": {"channel": "HfS2", "contact": "ZrC", "face": null}, "system": "monolayer HfS₂ on ZrC(100)", "channel": "HfS₂", "contact": "ZrC", "contact_structure": "rock salt", "contact_face": "(100)", "method": "One unstrained sheet on a slab of the contact, relaxed in r²SCAN+rVV10 by our DFT code, with 0.1 eV of Gaussian smearing, from a structure that the learned potential PET-MAD had chosen and relaxed. The free sheet's HSE06 band edges, with spin–orbit shifts from r²SCAN in VASP, are placed by the electrostatic potential at the sheet's innermost atoms. The values are the cells' weighted mean.", "check_against_measurements": {"summary": "Against published spectra of 18 monolayers on clean conductors (such as those of Bruix et al.), hole barriers were 0.20 eV off (root mean square, and 0.64 at worst), and the change from one channel to another 0.13 eV off, while three monolayer transistors' electron barriers (Xing et al. and Liu et al.) were 0.16 to 0.63 eV under the calculated ones. The change from one contact to another is much less sure: in those spectra it was 0.23 eV off, no better than predicting no change (0.20), and in devices, mostly of thicker flakes that were calculated as one sheet, it was 0.34 eV off against 0.42, a gain that rests on one laboratory's series, with only 5 of 14 large calculated changes measured at half their size or more. One more measured contact gave no result, as its relaxation didn't settle. A later comparison, with one spectrum each of MoSSe, WSSe, PtTe₂, phosphorene, arsenene and PbI₂ (such as that of Sakano et al.), was worse: their hole barriers were 0.38 eV off (0.73 for phosphorene), and a change of channel 0.41 eV, against 0.73 for predicting none. Beyond those, only the dichalcogenides of Mo and W, PtSe₂, InSe and GaSe were compared. The other properties, the metallic compounds and most of the other contacts weren't.", "properties": {"electron barrier": {"bar": "missed, with an error of 0.23 eV in a change of contact in spectra, against 0.20 for predicting no change, though it met the bar in devices and, over all the spectra, for a change of channel", "least_change_taken_as_resolved": "0.45 eV"}, "hole barrier": {"bar": "missed, with an error of 0.23 eV in a change of contact in spectra, against 0.20 for predicting no change, though it met the bar in devices and, over all the spectra, for a change of channel", "least_change_taken_as_resolved": "0.45 eV"}}, "failed": {"a barrier's change between two contacts, against spectra": "an error in a change of 0.23 eV, against a bar of 0.40 and 0.20 for predicting no change, though it beat that against devices"}}, "limits": "This is an ideal, clean and static contact to an undoped sheet, unlike a metal that is evaporated straight onto one. The free sheet's edges are moved rigidly, which leaves out the contact's screening of the gap and the mixing of their states. Barriers read from transistors can be far lower. Only pure Fe, Co and Ni have spin, and no charge density wave is looked for, though a contact's free top layer can relax into one. The sheet can shift one thin slab's work function by up to about 0.3 eV.", "caution": "Some of these results are doubtful; see the notes after them.", "definitions": "The electron barrier is the sheet's conduction edge less the Fermi level, and the hole barrier the Fermi level less its valence edge. The spacing is between the two facing planes of atoms. The work of separation parts the two without letting either relax.", "free_sheet": {"structure": "1T", "lattice_A": [3.633, 3.633], "ionisation_energy_eV": 6.946, "electron_affinity_eV": 4.893}, "values": {"electron_barrier_eV": 0.235, "hole_barrier_eV": 1.818, "work_function_of_slab_underside_eV": 3.966, "vacuum_level_change_on_adding_sheet_eV": 1.088, "rigid_work_of_separation_J_per_m2": 0.648, "spacing_between_outer_planes_A": 2.983}, "cells": [{"contact_thickness": "4 planes", "contact_strains": [0.0013, -0.0365], "area_A2": 160.05, "weight": 0.5, "values": {"electron_barrier_eV": 0.233, "hole_barrier_eV": 1.82, "work_function_of_slab_underside_eV": 3.929, "vacuum_level_change_on_adding_sheet_eV": 1.119, "rigid_work_of_separation_J_per_m2": 0.675, "spacing_between_outer_planes_A": 2.973}, "largest_force_eV_per_A": 0.007, "structure_from_learned_potential": {"cell_A": [[-1.817, 9.439, 0.0], [-16.35, -3.146, 0.0], [0.0, 0.0, 27.086]], "symbols": ["Hf", "S", "S", "Hf", "S", "S", "Hf", "S", "S", "Hf", "S", "S", "Hf", "S", "S", "Hf", "S", "S", "Hf", "S", "S", "Hf", "S", "S", "Hf", "S", "S", "Hf", "S", "S", "Hf", "S", "S", "Hf", "S", "S", "Hf", "S", "S", "Hf", "S", "S", "Zr", "Zr", "Zr", "Zr", "Zr", "Zr", "Zr", "Zr", "Zr", "Zr", "Zr", "Zr", "Zr", "Zr", "Zr", "C", "C", "C", "C", "C", "C", "C", "C", "C", "C", "C", "C", "C", "C", "C", "Zr", "Zr", "Zr", "Zr", "Zr", "Zr", "Zr", "Zr", "Zr", "Zr", "Zr", "Zr", "Zr", "Zr", "Zr", "C", "C", "C", "C", "C", "C", "C", "C", "C", "C", "C", "C", "C", "C", "C", "Zr", "Zr", "Zr", "Zr", "Zr", "Zr", "Zr", "Zr", "Zr", "Zr", "Zr", "Zr", "Zr", "Zr", "Zr", "C", "C", "C", "C", "C", "C", "C", "C", "C", "C", "C", "C", "C", "C", "C", "Zr", "Zr", "Zr", "Zr", "Zr", "Zr", "Zr", "Zr", "Zr", "Zr", "Zr", "Zr", "Zr", "Zr", "Zr", "C", "C", "C", "C", "C", "C", "C", "C", "C", "C", "C", "C", "C", "C", "C"], "positions_A": [[-20.394, 5.022, 18.475], [-20.37, 7.112, 19.906], [-18.564, 6.139, 17.002], [-22.206, 8.146, 18.515], [-22.21, 10.246, 19.932], [-20.41, 9.23, 17.029], [-16.784, 5.109, 18.502], [-16.797, 7.184, 19.948], [-14.929, 6.204, 17.077], [-18.575, 8.237, 18.499], [-18.632, 10.309, 19.945], [-16.731, 9.344, 17.09], [-20.432, 11.333, 18.496], [-20.411, 13.444, 19.902], [-18.623, 12.429, 17.045], [-13.159, 5.114, 18.605], [-13.157, 7.2, 20.032], [-11.318, 6.116, 17.14], [-14.946, 8.281, 18.592], [-15.019, 10.343, 20.05], [-13.093, 9.328, 17.187], [-16.799, 11.412, 18.583], [-16.835, 13.515, 19.984], [-14.969, 12.454, 17.17], [-9.518, 5.018, 18.637], [-9.461, 7.139, 20.02], [-7.732, 5.998, 17.077], [-11.299, 8.21, 18.628], [-11.311, 10.283, 20.086], [-9.475, 9.21, 17.14], [-13.148, 11.376, 18.691], [-13.181, 13.495, 20.07], [-11.357, 12.354, 17.213], [-5.895, 4.97, 18.539], [-5.824, 7.098, 19.928], [-4.112, 6.026, 17.016], [-7.661, 8.135, 18.543], [-7.62, 10.224, 19.983], [-5.849, 9.187, 17.024], [-9.496, 11.286, 18.639], [-9.485, 13.409, 20.03], [-7.735, 12.29, 17.101], [-14.278, 3.762, 14.063], [-11.012, 4.406, 14.059], [-7.742, 5.054, 14.084], [-4.47, 5.679, 14.095], [-1.198, 6.289, 14.09], [-13.691, 0.612, 14.066], [-10.417, 1.254, 14.073], [-7.138, 1.899, 14.066], [-3.87, 2.528, 14.062], [-0.609, 3.139, 14.066], [-13.084, -2.537, 14.092], [-9.815, -1.897, 14.064], [-6.55, -1.248, 14.061], [-3.281, -0.621, 14.084], [-0.007, -0.009, 14.1], [-15.02, -1.285, 14.038], [-11.76, -0.652, 14.04], [-8.499, 0.008, 14.037], [-5.223, 0.648, 14.032], [-1.945, 1.255, 14.035], [-16.228, 5.017, 14.041], [-12.959, 5.646, 14.034], [-9.682, 6.306, 14.03], [-6.412, 6.943, 14.038], [-3.144, 7.555, 14.045], [-15.611, 1.872, 14.036], [-12.334, 2.502, 14.035], [-9.064, 3.163, 14.043], [-5.805, 3.806, 14.036], [-2.536, 4.417, 14.033], [-16.228, 5.034, 11.735], [-12.958, 5.664, 11.735], [-9.689, 6.293, 11.735], [-6.419, 6.922, 11.735], [-3.149, 7.552, 11.735], [-15.623, 1.888, 11.735], [-12.353, 2.517, 11.735], [-9.083, 3.146, 11.735], [-5.813, 3.776, 11.735], [-2.543, 4.405, 11.735], [-15.017, -1.259, 11.735], [-11.748, -0.629, 11.735], [-8.478, 0.0, 11.735], [-5.208, 0.629, 11.735], [-1.938, 1.259, 11.735], [-0.606, 3.146, 11.763], [-13.685, 0.629, 11.763], [-10.415, 1.259, 11.763], [-7.145, 1.888, 11.763], [-3.876, 2.517, 11.763], [0.0, 0.0, 11.763], [-13.08, -2.517, 11.763], [-9.81, -1.888, 11.763], [-6.54, -1.259, 11.763], [-3.27, -0.629, 11.763], [-1.211, 6.293, 11.763], [-14.291, 3.776, 11.763], [-11.021, 4.405, 11.763], [-7.751, 5.034, 11.763], [-4.481, 5.664, 11.763], [0.0, 0.0, 9.395], [-13.08, -2.517, 9.395], [-9.81, -1.888, 9.395], [-6.54, -1.259, 9.395], [-3.27, -0.629, 9.395], [-1.211, 6.293, 9.395], [-14.291, 3.776, 9.395], [-11.021, 4.405, 9.395], [-7.751, 5.034, 9.395], [-4.481, 5.664, 9.395], [-0.606, 3.146, 9.395], [-13.685, 0.629, 9.395], [-10.415, 1.259, 9.395], [-7.145, 1.888, 9.395], [-3.876, 2.517, 9.395], [-2.543, 4.405, 9.348], [-15.623, 1.888, 9.348], [-12.353, 2.517, 9.348], [-9.083, 3.146, 9.348], [-5.813, 3.776, 9.348], [-1.938, 1.259, 9.348], [-15.017, -1.259, 9.348], [-11.748, -0.629, 9.348], [-8.478, 0.0, 9.348], [-5.208, 0.629, 9.348], [-3.149, 7.552, 9.348], [-16.228, 5.034, 9.348], [-12.958, 5.664, 9.348], [-9.689, 6.293, 9.348], [-6.419, 6.922, 9.348], [-1.938, 1.259, 7.075], [-15.017, -1.259, 7.075], [-11.748, -0.629, 7.075], [-8.478, 0.0, 7.075], [-5.208, 0.629, 7.075], [-3.149, 7.552, 7.075], [-16.228, 5.034, 7.075], [-12.958, 5.664, 7.075], [-9.689, 6.293, 7.075], [-6.419, 6.922, 7.075], [-2.543, 4.405, 7.075], [-15.623, 1.888, 7.075], [-12.353, 2.517, 7.075], [-9.083, 3.146, 7.075], [-5.813, 3.776, 7.075], [-4.481, 5.664, 7.0], [-1.211, 6.293, 7.0], [-14.291, 3.776, 7.0], [-11.021, 4.405, 7.0], [-7.751, 5.034, 7.0], [-3.876, 2.517, 7.0], [-0.606, 3.146, 7.0], [-13.685, 0.629, 7.0], [-10.415, 1.259, 7.0], [-7.145, 1.888, 7.0], [-5.086, 8.81, 7.0], [-1.817, 9.439, 7.0], [-14.896, 6.922, 7.0], [-11.626, 7.552, 7.0], [-8.356, 8.181, 7.0]]}, "structure_after_dft": {"cell_A": [[-1.817, 9.439, 0.0], [-16.35, -3.146, 0.0], [0.0, 0.0, 27.086]], "symbols": ["Hf", "S", "S", "Hf", "S", "S", "Hf", "S", "S", "Hf", "S", "S", "Hf", "S", "S", "Hf", "S", "S", "Hf", "S", "S", "Hf", "S", "S", "Hf", "S", "S", "Hf", "S", "S", "Hf", "S", "S", "Hf", "S", "S", "Hf", "S", "S", "Hf", "S", "S", "Zr", "Zr", "Zr", "Zr", "Zr", "Zr", "Zr", "Zr", "Zr", "Zr", "Zr", "Zr", "Zr", "Zr", "Zr", "C", "C", "C", "C", "C", "C", "C", "C", "C", "C", "C", "C", "C", "C", "C", "Zr", "Zr", "Zr", "Zr", "Zr", "Zr", "Zr", "Zr", "Zr", "Zr", "Zr", "Zr", "Zr", "Zr", "Zr", "C", "C", "C", "C", "C", "C", "C", "C", "C", "C", "C", "C", "C", "C", "C", "Zr", "Zr", "Zr", "Zr", "Zr", "Zr", "Zr", "Zr", "Zr", "Zr", "Zr", "Zr", "Zr", "Zr", "Zr", "C", "C", "C", "C", "C", "C", "C", "C", "C", "C", "C", "C", "C", "C", "C", "Zr", "Zr", "Zr", "Zr", "Zr", "Zr", "Zr", "Zr", "Zr", "Zr", "Zr", "Zr", "Zr", "Zr", "Zr", "C", "C", "C", "C", "C", "C", "C", "C", "C", "C", "C", "C", "C", "C", "C"], "positions_A": [[-20.398, 5.027, 18.44], [-20.37, 7.12, 19.87], [-18.566, 6.138, 16.96], [-22.206, 8.158, 18.472], [-22.206, 10.258, 19.901], [-20.408, 9.241, 16.984], [-16.78, 5.1, 18.469], [-16.797, 7.18, 19.911], [-14.929, 6.191, 17.03], [-18.58, 8.234, 18.457], [-18.624, 10.312, 19.912], [-16.727, 9.336, 17.048], [-20.423, 11.339, 18.466], [-20.411, 13.45, 19.87], [-18.617, 12.429, 17.0], [-13.15, 5.1, 18.564], [-13.157, 7.186, 19.995], [-11.322, 6.121, 17.087], [-14.948, 8.266, 18.554], [-15.012, 10.339, 20.015], [-13.093, 9.316, 17.15], [-16.791, 11.401, 18.544], [-16.83, 13.51, 19.946], [-14.968, 12.446, 17.121], [-9.51, 5.025, 18.575], [-9.459, 7.133, 19.978], [-7.722, 6.017, 17.02], [-11.303, 8.206, 18.595], [-11.306, 10.286, 20.05], [-9.482, 9.216, 17.099], [-13.143, 11.371, 18.648], [-13.171, 13.496, 20.024], [-11.349, 12.353, 17.166], [-5.88, 4.985, 18.498], [-5.826, 7.107, 19.889], [-4.1, 6.044, 16.969], [-7.667, 8.145, 18.504], [-7.616, 10.233, 19.947], [-5.854, 9.198, 16.97], [-9.491, 11.301, 18.599], [-9.483, 13.426, 19.986], [-7.729, 12.305, 17.058], [-14.275, 3.762, 14.094], [-11.015, 4.408, 14.08], [-7.746, 5.059, 14.107], [-4.468, 5.68, 14.114], [-1.192, 6.291, 14.117], [-13.698, 0.609, 14.09], [-10.42, 1.253, 14.083], [-7.139, 1.904, 14.086], [-3.871, 2.529, 14.09], [-0.613, 3.138, 14.093], [-13.084, -2.541, 14.115], [-9.812, -1.898, 14.09], [-6.551, -1.245, 14.093], [-3.285, -0.621, 14.118], [-0.011, -0.011, 14.117], [-15.022, -1.286, 14.051], [-11.759, -0.652, 14.053], [-8.5, 0.009, 14.047], [-5.229, 0.652, 14.048], [-1.946, 1.257, 14.049], [-16.224, 5.013, 14.055], [-12.957, 5.643, 14.05], [-9.687, 6.306, 14.05], [-6.416, 6.948, 14.053], [-3.145, 7.556, 14.055], [-15.609, 1.868, 14.05], [-12.334, 2.501, 14.048], [-9.071, 3.163, 14.05], [-5.809, 3.806, 14.048], [-2.539, 4.415, 14.047], [-16.228, 5.034, 11.757], [-12.958, 5.664, 11.757], [-9.689, 6.293, 11.757], [-6.419, 6.922, 11.757], [-3.149, 7.552, 11.757], [-15.623, 1.888, 11.757], [-12.353, 2.517, 11.757], [-9.083, 3.146, 11.757], [-5.813, 3.776, 11.757], [-2.543, 4.405, 11.757], [-15.017, -1.259, 11.757], [-11.748, -0.629, 11.757], [-8.478, 0.0, 11.757], [-5.208, 0.629, 11.757], [-1.938, 1.259, 11.757], [-0.606, 3.146, 11.764], [-13.685, 0.629, 11.764], [-10.415, 1.259, 11.764], [-7.145, 1.888, 11.764], [-3.876, 2.517, 11.764], [0.0, 0.0, 11.764], [-13.08, -2.517, 11.764], [-9.81, -1.888, 11.764], [-6.54, -1.259, 11.764], [-3.27, -0.629, 11.764], [-1.211, 6.293, 11.764], [-14.291, 3.776, 11.764], [-11.021, 4.405, 11.764], [-7.751, 5.034, 11.764], [-4.481, 5.664, 11.764], [0.0, 0.0, 9.406], [-13.08, -2.517, 9.406], [-9.81, -1.888, 9.406], [-6.54, -1.259, 9.406], [-3.27, -0.629, 9.406], [-1.211, 6.293, 9.406], [-14.291, 3.776, 9.406], [-11.021, 4.405, 9.406], [-7.751, 5.034, 9.406], [-4.481, 5.664, 9.406], [-0.606, 3.146, 9.406], [-13.685, 0.629, 9.406], [-10.415, 1.259, 9.406], [-7.145, 1.888, 9.406], [-3.876, 2.517, 9.406], [-2.543, 4.405, 9.363], [-15.623, 1.888, 9.363], [-12.353, 2.517, 9.363], [-9.083, 3.146, 9.363], [-5.813, 3.776, 9.363], [-1.938, 1.259, 9.363], [-15.017, -1.259, 9.363], [-11.748, -0.629, 9.363], [-8.478, 0.0, 9.363], [-5.208, 0.629, 9.363], [-3.149, 7.552, 9.363], [-16.228, 5.034, 9.363], [-12.958, 5.664, 9.363], [-9.689, 6.293, 9.363], [-6.419, 6.922, 9.363], [-1.938, 1.259, 7.091], [-15.017, -1.259, 7.091], [-11.748, -0.629, 7.091], [-8.478, 0.0, 7.091], [-5.208, 0.629, 7.091], [-3.149, 7.552, 7.091], [-16.228, 5.034, 7.091], [-12.958, 5.664, 7.091], [-9.689, 6.293, 7.091], [-6.419, 6.922, 7.091], [-2.543, 4.405, 7.091], [-15.623, 1.888, 7.091], [-12.353, 2.517, 7.091], [-9.083, 3.146, 7.091], [-5.813, 3.776, 7.091], [-4.481, 5.664, 7.039], [-1.211, 6.293, 7.039], [-14.291, 3.776, 7.039], [-11.021, 4.405, 7.039], [-7.751, 5.034, 7.039], [-3.876, 2.517, 7.039], [-0.606, 3.146, 7.039], [-13.685, 0.629, 7.039], [-10.415, 1.259, 7.039], [-7.145, 1.888, 7.039], [-5.086, 8.81, 7.039], [-1.817, 9.439, 7.039], [-14.896, 6.922, 7.039], [-11.626, 7.552, 7.039], [-8.356, 8.181, 7.039]]}}, {"contact_thickness": "5 planes", "contact_strains": [0.0013, -0.0365], "area_A2": 160.05, "weight": 0.5, "values": {"electron_barrier_eV": 0.237, "hole_barrier_eV": 1.816, "work_function_of_slab_underside_eV": 4.004, "vacuum_level_change_on_adding_sheet_eV": 1.058, "rigid_work_of_separation_J_per_m2": 0.62, "spacing_between_outer_planes_A": 2.994}, "largest_force_eV_per_A": 0.012, "structure_from_learned_potential": {"cell_A": [[-1.817, 9.439, 0.0], [-16.35, -3.146, 0.0], [0.0, 0.0, 29.456]], "symbols": ["Hf", "S", "S", "Hf", "S", "S", "Hf", "S", "S", "Hf", "S", "S", "Hf", "S", "S", "Hf", "S", "S", "Hf", "S", "S", "Hf", "S", "S", "Hf", "S", "S", "Hf", "S", "S", "Hf", "S", "S", "Hf", "S", "S", "Hf", "S", "S", "Hf", "S", "S", "Zr", "Zr", "Zr", "Zr", "Zr", "Zr", "Zr", "Zr", "Zr", "Zr", "Zr", "Zr", "Zr", "Zr", "Zr", "C", "C", "C", "C", "C", "C", "C", "C", "C", "C", "C", "C", "C", "C", "C", "Zr", "Zr", "Zr", "Zr", "Zr", "Zr", "Zr", "Zr", "Zr", "Zr", "Zr", "Zr", "Zr", "Zr", "Zr", "C", "C", "C", "C", "C", "C", "C", "C", "C", "C", "C", "C", "C", "C", "C", "Zr", "Zr", "Zr", "Zr", "Zr", "Zr", "Zr", "Zr", "Zr", "Zr", "Zr", "Zr", "Zr", "Zr", "Zr", "C", "C", "C", "C", "C", "C", "C", "C", "C", "C", "C", "C", "C", "C", "C", "Zr", "Zr", "Zr", "Zr", "Zr", "Zr", "Zr", "Zr", "Zr", "Zr", "Zr", "Zr", "Zr", "Zr", "Zr", "C", "C", "C", "C", "C", "C", "C", "C", "C", "C", "C", "C", "C", "C", "C", "Zr", "Zr", "Zr", "Zr", "Zr", "Zr", "Zr", "Zr", "Zr", "Zr", "Zr", "Zr", "Zr", "Zr", "Zr", "C", "C", "C", "C", "C", "C", "C", "C", "C", "C", "C", "C", "C", "C", "C"], "positions_A": [[-18.74, 6.286, 21.014], [-18.733, 8.408, 22.402], [-16.974, 7.286, 19.483], [-20.578, 9.458, 21.0], [-20.522, 11.572, 22.394], [-18.783, 10.44, 19.453], [-15.099, 6.285, 20.902], [-15.103, 8.389, 22.316], [-13.308, 7.366, 19.414], [-16.952, 9.405, 20.917], [-16.883, 11.532, 22.31], [-15.166, 10.461, 19.398], [-18.718, 12.573, 20.925], [-18.685, 14.66, 22.366], [-16.905, 13.622, 19.41], [-11.468, 6.376, 20.881], [-11.52, 8.45, 22.324], [-9.629, 7.479, 19.467], [-13.324, 9.471, 20.878], [-13.298, 11.583, 22.284], [-11.517, 10.566, 19.421], [-15.101, 12.601, 20.86], [-15.078, 14.691, 22.293], [-13.273, 13.717, 19.385], [-7.839, 6.424, 20.968], [-7.91, 8.488, 22.42], [-5.989, 7.469, 19.56], [-9.693, 9.552, 20.953], [-9.722, 11.654, 22.356], [-7.866, 10.597, 19.534], [-11.49, 12.687, 20.879], [-11.503, 14.762, 22.326], [-9.638, 13.786, 19.452], [-4.191, 6.355, 21.004], [-4.21, 8.43, 22.456], [-2.366, 7.355, 19.521], [-6.042, 9.522, 21.053], [-6.073, 11.639, 22.434], [-4.248, 10.499, 19.579], [-7.867, 12.697, 20.973], [-7.865, 14.78, 22.404], [-6.025, 13.705, 19.509], [-14.302, 3.784, 16.456], [-11.028, 4.396, 16.472], [-7.757, 5.014, 16.467], [-4.486, 5.653, 16.438], [-1.221, 6.301, 16.433], [-13.675, 0.644, 16.469], [-10.403, 1.256, 16.465], [-7.134, 1.875, 16.438], [-3.867, 2.517, 16.432], [-0.598, 3.164, 16.456], [-13.074, -2.507, 16.435], [-9.813, -1.894, 16.439], [-6.546, -1.275, 16.438], [-3.272, -0.635, 16.446], [0.007, 0.01, 16.439], [-15.008, -1.23, 16.417], [-11.741, -0.616, 16.413], [-8.466, -0.014, 16.415], [-5.188, 0.613, 16.415], [-1.918, 1.273, 16.421], [-16.243, 5.052, 16.412], [-12.966, 5.66, 16.415], [-9.691, 6.268, 16.419], [-6.43, 6.9, 16.42], [-3.17, 7.558, 16.416], [-15.616, 1.908, 16.417], [-12.348, 2.521, 16.425], [-9.083, 3.131, 16.421], [-5.815, 3.758, 16.414], [-2.538, 4.415, 16.412], [-16.228, 5.034, 14.108], [-12.958, 5.664, 14.108], [-9.689, 6.293, 14.108], [-6.419, 6.922, 14.108], [-3.149, 7.552, 14.108], [-15.623, 1.888, 14.108], [-12.353, 2.517, 14.108], [-9.083, 3.146, 14.108], [-5.813, 3.776, 14.108], [-2.543, 4.405, 14.108], [-15.017, -1.259, 14.108], [-11.748, -0.629, 14.108], [-8.478, 0.0, 14.108], [-5.208, 0.629, 14.108], [-1.938, 1.259, 14.108], [-0.606, 3.146, 14.14], [-13.685, 0.629, 14.14], [-10.415, 1.259, 14.14], [-7.145, 1.888, 14.14], [-3.876, 2.517, 14.14], [0.0, 0.0, 14.14], [-13.08, -2.517, 14.14], [-9.81, -1.888, 14.14], [-6.54, -1.259, 14.14], [-3.27, -0.629, 14.14], [-1.211, 6.293, 14.14], [-14.291, 3.776, 14.14], [-11.021, 4.405, 14.14], [-7.751, 5.034, 14.14], [-4.481, 5.664, 14.14], [0.0, 0.0, 11.748], [-13.08, -2.517, 11.748], [-9.81, -1.888, 11.748], [-6.54, -1.259, 11.748], [-3.27, -0.629, 11.748], [-1.211, 6.293, 11.748], [-14.291, 3.776, 11.748], [-11.021, 4.405, 11.748], [-7.751, 5.034, 11.748], [-4.481, 5.664, 11.748], [-0.606, 3.146, 11.748], [-13.685, 0.629, 11.748], [-10.415, 1.259, 11.748], [-7.145, 1.888, 11.748], [-3.876, 2.517, 11.748], [-2.543, 4.405, 11.735], [-15.623, 1.888, 11.735], [-12.353, 2.517, 11.735], [-9.083, 3.146, 11.735], [-5.813, 3.776, 11.735], [-1.938, 1.259, 11.735], [-15.017, -1.259, 11.735], [-11.748, -0.629, 11.735], [-8.478, 0.0, 11.735], [-5.208, 0.629, 11.735], [-3.149, 7.552, 11.735], [-16.228, 5.034, 11.735], [-12.958, 5.664, 11.735], [-9.689, 6.293, 11.735], [-6.419, 6.922, 11.735], [-1.938, 1.259, 9.4], [-15.017, -1.259, 9.4], [-11.748, -0.629, 9.4], [-8.478, 0.0, 9.4], [-5.208, 0.629, 9.4], [-3.149, 7.552, 9.4], [-16.228, 5.034, 9.4], [-12.958, 5.664, 9.4], [-9.689, 6.293, 9.4], [-6.419, 6.922, 9.4], [-2.543, 4.405, 9.4], [-15.623, 1.888, 9.4], [-12.353, 2.517, 9.4], [-9.083, 3.146, 9.4], [-5.813, 3.776, 9.4], [-4.481, 5.664, 9.36], [-1.211, 6.293, 9.36], [-14.291, 3.776, 9.36], [-11.021, 4.405, 9.36], [-7.751, 5.034, 9.36], [-3.876, 2.517, 9.36], [-0.606, 3.146, 9.36], [-13.685, 0.629, 9.36], [-10.415, 1.259, 9.36], [-7.145, 1.888, 9.36], [-5.086, 8.81, 9.36], [-1.817, 9.439, 9.36], [-14.896, 6.922, 9.36], [-11.626, 7.552, 9.36], [-8.356, 8.181, 9.36], [-3.876, 2.517, 7.083], [-0.606, 3.146, 7.083], [-13.685, 0.629, 7.083], [-10.415, 1.259, 7.083], [-7.145, 1.888, 7.083], [-3.27, -0.629, 7.083], [0.0, 0.0, 7.083], [-13.08, -2.517, 7.083], [-9.81, -1.888, 7.083], [-6.54, -1.259, 7.083], [-4.481, 5.664, 7.083], [-1.211, 6.293, 7.083], [-14.291, 3.776, 7.083], [-11.021, 4.405, 7.083], [-7.751, 5.034, 7.083], [-6.419, 6.922, 7.0], [-3.149, 7.552, 7.0], [-16.228, 5.034, 7.0], [-12.958, 5.664, 7.0], [-9.689, 6.293, 7.0], [-5.813, 3.776, 7.0], [-2.543, 4.405, 7.0], [-15.623, 1.888, 7.0], [-12.353, 2.517, 7.0], [-9.083, 3.146, 7.0], [-5.208, 0.629, 7.0], [-1.938, 1.259, 7.0], [-15.017, -1.259, 7.0], [-11.748, -0.629, 7.0], [-8.478, 0.0, 7.0]]}, "structure_after_dft": {"cell_A": [[-1.817, 9.439, 0.0], [-16.35, -3.146, 0.0], [0.0, 0.0, 29.456]], "symbols": ["Hf", "S", "S", "Hf", "S", "S", "Hf", "S", "S", "Hf", "S", "S", "Hf", "S", "S", "Hf", "S", "S", "Hf", "S", "S", "Hf", "S", "S", "Hf", "S", "S", "Hf", "S", "S", "Hf", "S", "S", "Hf", "S", "S", "Hf", "S", "S", "Hf", "S", "S", "Zr", "Zr", "Zr", "Zr", "Zr", "Zr", "Zr", "Zr", "Zr", "Zr", "Zr", "Zr", "Zr", "Zr", "Zr", "C", "C", "C", "C", "C", "C", "C", "C", "C", "C", "C", "C", "C", "C", "C", "Zr", "Zr", "Zr", "Zr", "Zr", "Zr", "Zr", "Zr", "Zr", "Zr", "Zr", "Zr", "Zr", "Zr", "Zr", "C", "C", "C", "C", "C", "C", "C", "C", "C", "C", "C", "C", "C", "C", "C", "Zr", "Zr", "Zr", "Zr", "Zr", "Zr", "Zr", "Zr", "Zr", "Zr", "Zr", "Zr", "Zr", "Zr", "Zr", "C", "C", "C", "C", "C", "C", "C", "C", "C", "C", "C", "C", "C", "C", "C", "Zr", "Zr", "Zr", "Zr", "Zr", "Zr", "Zr", "Zr", "Zr", "Zr", "Zr", "Zr", "Zr", "Zr", "Zr", "C", "C", "C", "C", "C", "C", "C", "C", "C", "C", "C", "C", "C", "C", "C", "Zr", "Zr", "Zr", "Zr", "Zr", "Zr", "Zr", "Zr", "Zr", "Zr", "Zr", "Zr", "Zr", "Zr", "Zr", "C", "C", "C", "C", "C", "C", "C", "C", "C", "C", "C", "C", "C", "C", "C"], "positions_A": [[-18.735, 6.302, 20.995], [-18.726, 8.429, 22.38], [-16.974, 7.304, 19.456], [-20.568, 9.465, 20.964], [-20.52, 11.57, 22.373], [-18.779, 10.462, 19.417], [-15.099, 6.301, 20.865], [-15.098, 8.404, 22.289], [-13.306, 7.376, 19.374], [-16.939, 9.423, 20.887], [-16.883, 11.545, 22.279], [-15.159, 10.477, 19.354], [-18.728, 12.586, 20.898], [-18.676, 14.673, 22.343], [-16.919, 13.636, 19.365], [-11.473, 6.369, 20.842], [-11.516, 8.451, 22.292], [-9.623, 7.468, 19.433], [-13.314, 9.478, 20.846], [-13.304, 11.589, 22.25], [-11.507, 10.563, 19.381], [-15.108, 12.607, 20.821], [-15.078, 14.696, 22.258], [-13.276, 13.715, 19.343], [-7.841, 6.402, 20.936], [-7.907, 8.478, 22.397], [-5.987, 7.455, 19.54], [-9.68, 9.536, 20.921], [-9.723, 11.646, 22.324], [-7.856, 10.585, 19.503], [-11.487, 12.675, 20.845], [-11.508, 14.753, 22.294], [-9.635, 13.768, 19.414], [-4.198, 6.351, 20.99], [-4.205, 8.433, 22.444], [-2.381, 7.367, 19.502], [-6.036, 9.511, 21.032], [-6.066, 11.637, 22.409], [-4.238, 10.501, 19.558], [-7.856, 12.68, 20.944], [-7.872, 14.763, 22.384], [-6.028, 13.71, 19.481], [-14.306, 3.785, 16.477], [-11.032, 4.396, 16.48], [-7.755, 5.012, 16.478], [-4.483, 5.653, 16.452], [-1.221, 6.305, 16.45], [-13.674, 0.647, 16.478], [-10.397, 1.257, 16.479], [-7.13, 1.874, 16.455], [-3.87, 2.518, 16.438], [-0.602, 3.17, 16.466], [-13.074, -2.505, 16.45], [-9.816, -1.895, 16.451], [-6.551, -1.277, 16.449], [-3.274, -0.635, 16.443], [0.006, 0.015, 16.447], [-15.012, -1.23, 16.426], [-11.742, -0.619, 16.424], [-8.464, -0.018, 16.426], [-5.19, 0.613, 16.426], [-1.927, 1.272, 16.428], [-16.248, 5.056, 16.424], [-12.967, 5.663, 16.425], [-9.693, 6.268, 16.426], [-6.429, 6.901, 16.43], [-3.168, 7.558, 16.426], [-15.621, 1.912, 16.429], [-12.35, 2.523, 16.431], [-9.079, 3.128, 16.431], [-5.811, 3.756, 16.429], [-2.542, 4.415, 16.427], [-16.228, 5.034, 14.122], [-12.958, 5.664, 14.122], [-9.689, 6.293, 14.122], [-6.419, 6.922, 14.122], [-3.149, 7.552, 14.122], [-15.623, 1.888, 14.122], [-12.353, 2.517, 14.122], [-9.083, 3.146, 14.122], [-5.813, 3.776, 14.122], [-2.543, 4.405, 14.122], [-15.017, -1.259, 14.122], [-11.748, -0.629, 14.122], [-8.478, 0.0, 14.122], [-5.208, 0.629, 14.122], [-1.938, 1.259, 14.122], [-0.606, 3.146, 14.137], [-13.685, 0.629, 14.137], [-10.415, 1.259, 14.137], [-7.145, 1.888, 14.137], [-3.876, 2.517, 14.137], [0.0, 0.0, 14.137], [-13.08, -2.517, 14.137], [-9.81, -1.888, 14.137], [-6.54, -1.259, 14.137], [-3.27, -0.629, 14.137], [-1.211, 6.293, 14.137], [-14.291, 3.776, 14.137], [-11.021, 4.405, 14.137], [-7.751, 5.034, 14.137], [-4.481, 5.664, 14.137], [0.0, 0.0, 11.762], [-13.08, -2.517, 11.762], [-9.81, -1.888, 11.762], [-6.54, -1.259, 11.762], [-3.27, -0.629, 11.762], [-1.211, 6.293, 11.762], [-14.291, 3.776, 11.762], [-11.021, 4.405, 11.762], [-7.751, 5.034, 11.762], [-4.481, 5.664, 11.762], [-0.606, 3.146, 11.762], [-13.685, 0.629, 11.762], [-10.415, 1.259, 11.762], [-7.145, 1.888, 11.762], [-3.876, 2.517, 11.762], [-2.543, 4.405, 11.743], [-15.623, 1.888, 11.743], [-12.353, 2.517, 11.743], [-9.083, 3.146, 11.743], [-5.813, 3.776, 11.743], [-1.938, 1.259, 11.743], [-15.017, -1.259, 11.743], [-11.748, -0.629, 11.743], [-8.478, 0.0, 11.743], [-5.208, 0.629, 11.743], [-3.149, 7.552, 11.743], [-16.228, 5.034, 11.743], [-12.958, 5.664, 11.743], [-9.689, 6.293, 11.743], [-6.419, 6.922, 11.743], [-1.938, 1.259, 9.401], [-15.017, -1.259, 9.401], [-11.748, -0.629, 9.401], [-8.478, 0.0, 9.401], [-5.208, 0.629, 9.401], [-3.149, 7.552, 9.401], [-16.228, 5.034, 9.401], [-12.958, 5.664, 9.401], [-9.689, 6.293, 9.401], [-6.419, 6.922, 9.401], [-2.543, 4.405, 9.401], [-15.623, 1.888, 9.401], [-12.353, 2.517, 9.401], [-9.083, 3.146, 9.401], [-5.813, 3.776, 9.401], [-4.481, 5.664, 9.361], [-1.211, 6.293, 9.361], [-14.291, 3.776, 9.361], [-11.021, 4.405, 9.361], [-7.751, 5.034, 9.361], [-3.876, 2.517, 9.361], [-0.606, 3.146, 9.361], [-13.685, 0.629, 9.361], [-10.415, 1.259, 9.361], [-7.145, 1.888, 9.361], [-5.086, 8.81, 9.361], [-1.817, 9.439, 9.361], [-14.896, 6.922, 9.361], [-11.626, 7.552, 9.361], [-8.356, 8.181, 9.361], [-3.876, 2.517, 7.089], [-0.606, 3.146, 7.089], [-13.685, 0.629, 7.089], [-10.415, 1.259, 7.089], [-7.145, 1.888, 7.089], [-3.27, -0.629, 7.089], [0.0, 0.0, 7.089], [-13.08, -2.517, 7.089], [-9.81, -1.888, 7.089], [-6.54, -1.259, 7.089], [-4.481, 5.664, 7.089], [-1.211, 6.293, 7.089], [-14.291, 3.776, 7.089], [-11.021, 4.405, 7.089], [-7.751, 5.034, 7.089], [-6.419, 6.922, 7.032], [-3.149, 7.552, 7.032], [-16.228, 5.034, 7.032], [-12.958, 5.664, 7.032], [-9.689, 6.293, 7.032], [-5.813, 3.776, 7.032], [-2.543, 4.405, 7.032], [-15.623, 1.888, 7.032], [-12.353, 2.517, 7.032], [-9.083, 3.146, 7.032], [-5.208, 0.629, 7.032], [-1.938, 1.259, 7.032], [-15.017, -1.259, 7.032], [-11.748, -0.629, 7.032], [-8.478, 0.0, 7.032]]}}], "notes_on_the_results": {"notes": ["in the slab's own method the sheet's conduction edge lies at +0.05 eV from the Fermi level, so with 0.1 eV of smearing electrons enter that band and hold the Fermi level there; the electron barrier uses HSE06's edge with its spin–orbit shift, which lies at +0.19 eV from that one", "some of the sheet's atoms lie about a bond's length from the contact's, so mixed states may lie in its gap"]}, "run_times": ["starting structure from the learned potential PET-MAD, 2 runs (162 to 192 atoms): 99 to 111 s each on 16 vCPUs (AMD EPYC).", "r²SCAN+rVV10 relaxation in our DFT code, 2 runs (162 to 192 atoms): 466 to 993 s each on 60 vCPUs (AMD EPYC).", "r²SCAN+rVV10 single point in our DFT code, 2 runs (162 to 192 atoms): 280 to 335 s each on 60 vCPUs (AMD EPYC, Intel Xeon).", "r²SCAN+rVV10 single points on the whole and its two parts in our DFT code, 2 runs (162 to 192 atoms): 296 to 379 s each on 60 vCPUs (AMD EPYC)."]}